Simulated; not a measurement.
{"formula": "V4Cr2Ga3N3", "space_group": "C2/c", "property": "magnetic ground state among collinear orders", "method": {"name": "r²SCAN", "program": "dft", "known_error": "On metals of V to Ni other than oxides and halides in our tests, it told rightly whether a magnet has a net moment or is an antiferromagnet in 82 of 96, made strong magnets' net moments 14% too large on average, and gave moments to 13 of 22 that have no magnetic order. Its competing phases and elements may have used any of our builds. Put on one zero, their energies agreed within 0.13 meV per atom in nine of ten, but about one magnetic run in fifty ended in another state."}, "notes": ["The moments are spins alone, and a site's is that within a sphere whose radius is about 0.4 of its atom's shortest bond.", "A label such as V1 counts that element's sites, in the structure's order.", "Moments that are too large can reverse the polarisation's sign, as they do in iron.", "In our tests r²SCAN made most magnetic metals' net moments too large, a few by over half. A weak moment can be several times too large, and even a large one may not be real."], "caution": "Some of these results are doubtful; see the notes after them.", "structure": {"cell": {"a": 8.72, "b": 5.021, "c": 13.114, "beta": 102.83}, "sites": [["V", "8f", 0.1108, 0.0856, 0.0833], ["V", "8f", 0.2235, 0.0827, 0.4165], ["Cr", "8f", 0.0529, 0.4161, 0.9077], ["Ga", "4e", 0, 0.9235, 0.25], ["Ga", "8f", 0.1696, 0.4135, 0.2497], ["N", "4c", 0.25, 0.25, 0], ["N", "8f", 0.0827, 0.2522, 0.4999]], "relaxed_in": "r²SCAN", "starting_structure": "a calculated one from the Open Quantum Materials Database"}, "values": {"magnetic_order": "ferrimagnetic", "kind_of_order_is_decided_in_this_method": true, "net_moment_μB_per_formula_unit": 2.63, "magnetisation_T": 0.22, "site_moments_μB": {"V1": -0.51, "V2": -0.51, "Cr": 2.28}, "spin_polarisation_at_fermi_level_percent": -26, "list_of_orders": [{"order": "parallel spins on Cr with V1 and V2 opposed", "energy_meV_per_magnetic_atom": 0}, {"order": "spins opposed in all of the V1–V1 pairs at 2.72 Å, none of the V2–V2 pairs at 2.72 Å, none of the Cr–V1 pairs at 2.79 Å, none of the V1–V2 pairs at 3.96 Å, none of the Cr–Cr pairs at 4.03 Å, none of the Cr–V1 pairs at 4.04 Å and none of the Cr–V2 pairs at 4.05 Å", "energy_meV_per_magnetic_atom": 20}, {"order": "spins opposed in all of the V1–V1 pairs at 2.72 Å, all of the V2–V2 pairs at 2.72 Å, none of the Cr–V1 pairs at 2.79 Å, all of the V1–V2 pairs at 3.96 Å, none of the Cr–Cr pairs at 4.03 Å, none of the Cr–V1 pairs at 4.04 Å and none of the Cr–V2 pairs at 4.05 Å (0.7 μB on V)", "energy_meV_per_magnetic_atom": 22}, {"order": "spins opposed in none of the V1–V1 pairs at 2.72 Å, all of the V2–V2 pairs at 2.72 Å, all of the Cr–V1 pairs at 2.79 Å, all of the V1–V2 pairs at 3.96 Å, none of the Cr–Cr pairs at 4.03 Å, all of the Cr–V1 pairs at 4.04 Å and all of the Cr–V2 pairs at 4.05 Å (0.7 μB on V)", "energy_meV_per_magnetic_atom": 37}]}, "ground_state": {"method": "r²SCAN", "program": "dft", "energy_above_hull_meV_per_atom": 57}, "notes_on_the_results": {"notes": ["By their coarse meshes of k-points, the list's energies can be several meV off.", "The polarisation is averaged over about 0.1 eV, and is negative since it favours the minority spin.", "Spins are parallel out to 2.72 Å, and opposed in all of the Cr–V1 pairs at 2.79 Å and in all of the Cr–V2 pairs at 2.80 Å. The pairs that N bridges at over 140° are V–N–V at 3.96 Å (180°), all parallel; Cr–N–V at 4.05 Å (177°), all opposed; and Cr–N–Cr at 4.09 Å (180°), all parallel.", "This is the lowest state found from 14 collinear starts. The list's distances and energies, per V or Cr atom, are from rougher runs with fewer k-points, on the structure relaxed from parallel spins. With the two compared states relaxed and with the full k-points, the best other state whose large spins aren't parallel (spins opposed in none of the V1–V1 pairs at 2.72 Å, all of V2–V2 at 2.72 Å, all of Cr–V1 at 2.79 Å, all of V1–V2 at 3.96 Å, none of Cr–Cr at 4.03 Å, all of Cr–V1 at 4.04 Å and all of Cr–V2 at 4.05 Å) lies 11.8 meV per V or Cr atom higher. The list leaves out further states, from +29 up.", "The best other state, which lay at +37 meV per V or Cr atom in the rougher runs, has relaxed into a structure that differs from the ground state's by a strain of up to 2.7% and shifts of up to 0.08 Å. A start with parallel spins that is relaxed from there reaches no clearly lower form."]}}